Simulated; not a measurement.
{"formula": "LiCaPO4", "space_group": "P31c", "property": "electric field gradients and quadrupole couplings", "method": {"name": "r²SCAN", "program": "dft", "known_error": "In our tests on 74 crystals, 83 quadrupole couplings of various elements lay typically 10% from the measured ones, and within 25% four times in five, though small ones can be far off."}, "notes": ["The gradients are for atoms at rest. Vzz is the tensor's principal value of largest size. A coupling is the size of eQVzz/h, for the isotope's tabulated quadrupole moment Q (Stone, IAEA, INDC(NDS)-0833, 2021). A site's number counts its element's sites in the structure's order.", "The remaining notes are on the crystal's structure and ground state.", "The gap in r²SCAN is typically 20 to 30% too narrow, by our tests."], "values": {"sites": {"Li": {"Vzz_1e21_V_per_m2": -0.148, "asymmetry": 0.72, "Vzz_axis": "at 43° to its shortest bond (to O)", "isotope": "7Li", "quadrupole_coupling_size_MHz": 0.143, "highest_NQR_line_MHz": 0.078}, "Ca": {"Vzz_1e21_V_per_m2": -2.48, "asymmetry": 0.66, "isotope": "43Ca", "quadrupole_coupling_size_MHz": 2.44, "highest_NQR_line_MHz": 0.499}, "P1": {"Vzz_1e21_V_per_m2": -0.28, "asymmetry": 0.0}, "P2": {"Vzz_1e21_V_per_m2": 0.74, "asymmetry": 0.0}, "P3": {"Vzz_1e21_V_per_m2": -0.14, "asymmetry": 0.0}, "O1": {"Vzz_1e21_V_per_m2": 9.5, "asymmetry": 0.0, "isotope": "17O", "quadrupole_coupling_size_MHz": 5.88, "highest_NQR_line_MHz": 1.76}, "O2": {"Vzz_1e21_V_per_m2": 7.55, "asymmetry": 0.0, "isotope": "17O", "quadrupole_coupling_size_MHz": 4.67, "highest_NQR_line_MHz": 1.4}, "O3": {"Vzz_1e21_V_per_m2": 7.46, "asymmetry": 0.0, "isotope": "17O", "quadrupole_coupling_size_MHz": 4.62, "highest_NQR_line_MHz": 1.39}, "O4": {"Vzz_1e21_V_per_m2": 9.19, "asymmetry": 0.18, "isotope": "17O", "quadrupole_coupling_size_MHz": 5.69, "highest_NQR_line_MHz": 1.7}, "O5": {"Vzz_1e21_V_per_m2": 7.14, "asymmetry": 0.09, "isotope": "17O", "quadrupole_coupling_size_MHz": 4.42, "highest_NQR_line_MHz": 1.32}, "O6": {"Vzz_1e21_V_per_m2": 6.78, "asymmetry": 0.06, "isotope": "17O", "quadrupole_coupling_size_MHz": 4.2, "highest_NQR_line_MHz": 1.26}}}, "structure": {"cell": {"a": 7.493, "c": 9.98}, "sites": [["Li", "6c", 0.0415, 0.234, 0], ["Ca", "6c", 0.0157, 0.533, 0.2226], ["P", "2a", 0, 0, 0.245], ["P", "2b", "1/3", "2/3", 0.5002], ["P", "2b", "1/3", "2/3", 0.9287], ["O", "2a", 0, 0, 0.3998], ["O", "2b", "1/3", "2/3", 0.0829], ["O", "2b", "1/3", "2/3", 0.3452], ["O", "6c", 0.1036, 0.8786, 0.1917], ["O", "6c", 0.1646, 0.4589, 0.5543], ["O", "6c", 0.2144, 0.4464, 0.8718]], "relaxed_in": "r²SCAN", "starting_structure": "a measured one from the Crystallography Open Database"}, "ground_state": {"method": "r²SCAN", "program": "dft", "energy_above_hull_meV_per_atom": 4, "magnetic_order": "none"}, "run_times": {"this_property": ["r²SCAN single point with electric field gradients (42 atoms, 81 k-points): 18 s on 16 vCPUs (AMD EPYC)."]}}